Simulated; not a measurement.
{"film": "amorphous InGaZnO₄ of low density (5.53 g/cm³)", "defect": "one added H", "series": "Added H atoms in amorphous InGaZnO₄ of low density (5.53 g/cm³), from site to site", "method": "Plane-wave PAW DFT in our DFT code, at the one k-point (¼, ¼, ¼) and at the film's own fixed lattice. r²SCAN found the structures, with the middle of a smooth cutoff at 330 eV in the searches and then at 540 eV. HSE06, DD-PBE0 and HISS are single points at those structures, at 510 eV. DD-PBE0 has 1/ε∞ = 0.292 of exact exchange, by the film's calculated ε∞, and HISS is a double range-separated hybrid. An even number of electrons was relaxed without spin, and then tested for a lower magnetic state in r²SCAN, but in the hybrids only at saddles with a narrow gap. \"HSE06, relaxed\" is no single point, but has each structure converged again in HSE06. At each charge DFT relaxed starting structures about the site, and for a full shell that stayed there a learned potential proposed more. The lowest form at the site was taken, which needn't be the lowest in the cell. Where hops were searched, it then settled, step by step, into any lower minimum that it reaches with its electrons kept, either over less than 0.2 eV or, if that minimum is no hop away, by a way no higher than its lowest hop. Values are for the settled form unless they say otherwise. H was searched throughout one sphere, of radius 3.5 Å about an O, so its forms lie at different places. At +1 it's a hydroxyl. At −1 it was searched as H⁻ on metal, and separately as a hydroxyl beside two electrons that metals trap within 4.2 Å of the H, and a level takes the lower of those in each method unless it says otherwise. That second search mostly began by drawing two metals together as the O between them made way. It had no learned potential, hops or settling, so how fast its form arises is unknown, and charge 0 wasn't started from it. A hop moves an O or H by over 1.5 Å to another site, or changes what an H is bonded to. It keeps any trapped electrons at every minimum and saddle on its way, and in r²SCAN has a barrier back of at least 0.15 eV. Its barrier is r²SCAN's highest saddle over the start, with no zero-point energy or correction for images. Where it has several, those within 0.1 eV of that one were tested too, and some lower ones, as where its prefactor is large. Its rate adds the waiting time over any of them that lengthens the wait by a quarter or more in some method. An untested one may still be the slowest. A rate is along that one way, and counts no time in any minimum but the start. A hop's end may fall further. A single hop may be undone, so these aren't the activation energies of diffusion. Climbing-image nudged elastic bands (NEBs) ran towards the likeliest neighbouring minima. A saddle was sought at each hump, and any that converged was relaxed down both sides, until saddles, or NEBs with no hump, joined the two ends, or a few rounds had run. The lowest hops found are given, with each sort of end in turn. Rates are from harmonic transition-state theory with quantum modes and no thermal expansion, times Skodje and Truhlar's tunnelling factor for a parabolic barrier. A prefactor is one saddle's rate divided by exp(−barrier/kT), so it includes the zero-point energy, which the barrier leaves out. Every method's rate has r²SCAN's prefactor, in which any other mode within 15 cm⁻¹ of zero counts as 15. The modes are the whole cell's, at the lower cutoff. Structures and charges are r²SCAN's. In, Ga and Zn count as bonded to O within 2.65, 2.35 and 2.5 Å, and to H within 2.45, 2.2 and 2.25. A bond to O is broken or made if it passes that by 0.15 Å on both sides. Coordinates are in Å from the O, the vacant site, the H or the middle of two H.", "film's_making": "The film is modelled by 8 cubic, periodic and stoichiometric cells of 168 atoms, with no surface and no hydrogen of their own. A learned potential cooled each from a melt, at 10 K/ps from 1,900 to 700 K, in a swollen box that it then released, which left it less dense, with wider voids. r²SCAN relaxed the cells to zero pressure, though a cube keeps a shear stress of about 1 GPa, and aged them: it put a vacancy (neutral, and +2) or a proton at each O, or a hydride beside each metal atom, relaxed, undid that and relaxed again, and kept any form that was over 0.04 eV lower with no O–O or metal–metal bond. A wider search can still find lower ones. A sputtered or ALD film isn't made so, and its structure may differ.", "known_errors": "At 34 sites r²SCAN's search was repeated with twice the effort and another seed. Of their 50 lowest barriers, 37 stayed within 0.05 eV. The rest moved by a median of 24%, and three several-fold, mostly as the defect began in another form. At the full cutoff and with opposite finite differences, 12 hops' r²SCAN prefactors moved by 0.08 of a decade (root mean square; 20%), but the harmonic approximation itself wasn't tested. Converged again in cells eight times as large, in r²SCAN at the lower cutoff, 61 barriers moved by 0.10 eV (root mean square; 12% of their mean), and most where the defect rearranges the film widely. Nine more had saddles whose filled level lay over r²SCAN's conduction edge or within 0.3 eV of it, and at least four of those ionised. Even with their electrons kept at the defect, the nine fell by 25% on average (17% in HSE06 at those structures), and two by over 75%. At the same structures, 31 r²SCAN barriers differed in VASP by 0.05 eV (root mean square; 6%). Against the RPA at the same structures, 36 barriers of defects with H were on average 12% lower in r²SCAN, and 7 to 8% in HSE06 and DD-PBE0, while HISS's scattered by 12%. For 24 of bare vacancies, the root mean square difference was 5% in HSE06 and DD-PBE0, 10% in r²SCAN and 14% in HISS. ", "lab_check": "We found no measurement of single hops in a film, or of H⁻'s, so only H⁺'s long-range diffusion was tested. For H⁺ in crystalline In₂O₃, HSE06's diffusivity at 450 °C was 6 times the measured one, within our bar of 30 times, but its activation energy was 44% (0.21 eV) too high, which misses our bar of 25%. In amorphous InGaZnO₄, HSE06's diffusivity (a geometric mean of eight cells) was off from four measured ones by a factor of 12 (from the logarithms' root mean square), within the bar of 30, being about 12 times too low at 100 °C and 19 times too high at 400. Its activation energy was 54% (0.44 eV) over the slope through those four, which misses the bar of 25%, and the other methods' were 46 to 68% over. The search was widened after the first comparison, in which HSE06 had a factor of 14 and 61%. The four are from one study, by way of a later paper's figure, of films rich in H whose ratio we took to be 1:1:1, and don't lie on one line: deuterium's slope up to 200 °C is 0.89 eV, and H's from 300 °C is 1.29. In crystalline ZnO, where we set no bar as measured slopes disagree, HSE06's diffusivity at 300 °C was about 85 times two measured ones, which traps may lower. Models of films' anneals and transistors' drift that were built on like calculations have missed their tests against measurements.", "cell": {"atoms": "In24 Ga24 Zn24 O96", "side_Å": 13.14, "film's_density_g/cm³": 5.53}, "site": "cell 7, site 136, an O that was chosen at random, apart from its cell's others", "charges": [{"charge": "+1", "start": {"hydrogen_is": "a hydroxyl", "hydrogen": [{"nearest_O_Å": 0.981, "next_O_Å": 2.05, "between_those_O_Å": 2.96, "nearest_O's_metals": "Ga at 2.03 Å (5 O), In at 2.08 Å (4 O)", "Bader_charge_e": 0.61}]}, "search": "16 relaxations at neighbouring places, 27 NEBs and 32 saddles, after pooling with another search in this cell", "hops": [{"hop": "the proton moves to another O", "saddles_on_the_way": 1, "H_moves_Å": [1.19], "film's_change": {"furthest_move": "O by 1.18 Å", "move_over_0.5_Å": "2 O", "bonds_broken": "1 Zn–O", "bonds_made": "2 Zn–O"}, "saddle": {"its_unstable_mode_moves_most": "O", "hydrogen": [{"nearest_O_Å": 0.984, "next_O_Å": 2.1, "between_those_O_Å": 3.05, "nearest_O's_metals": "Ga at 1.99 Å (4 O), In at 2.08 Å (4 O)", "Bader_charge_e": 0.63}], "moving_O's_metals": "Ga at 1.82 Å (5 O), Zn at 1.87 Å (4 O)", "atoms_within_3.5_Å_of_the_moving_O_xyz": "O 0.00 0.00 0.00; Ga 0.89 -1.53 0.42; Zn -1.04 1.35 0.78; H -1.47 -0.48 -1.41; Zn 1.80 1.04 1.42; O 0.72 2.57 0.61; O 2.25 -1.41 -0.92; In 0.42 2.50 -1.43; O -0.36 -2.28 1.79; O -1.65 2.27 -0.86; O -2.25 -0.89 -1.85; O 2.30 -1.05 1.71; Zn 1.58 -0.73 -2.55; O 0.18 -3.10 -0.47; O 0.84 1.09 -2.94", "imaginary_wavenumber_cm⁻¹": 130}, "end": {"hydrogen_is": "a hydroxyl", "hydrogen": [{"nearest_O_Å": 0.982, "next_O_Å": 1.88, "between_those_O_Å": 2.82, "nearest_O's_metals": "Ga at 1.90 Å (5 O), Zn at 1.95 Å (4 O)", "Bader_charge_e": 0.62}]}, "end_over_the_start_eV": {"r²SCAN": -0.28, "HSE06": -0.27, "DD-PBE0": -0.27, "HISS": -0.25, "HSE06, relaxed": -0.27}, "barrier_eV": {"r²SCAN": 0.28, "HSE06": 0.36, "DD-PBE0": 0.38, "HISS": 0.44, "HSE06, relaxed": 0.36}, "barrier's_range_across_methods": {"eV": 0.16, "percent_of_their_mean": 44}, "zero-point_change_eV": -0.03, "rates": {"100 °C": {"prefactor_THz": 6.5, "log10_of_the_rate_per_second": {"r²SCAN": 9.0, "HSE06": 8.0, "DD-PBE0": 7.6, "HISS": 6.8, "HSE06, relaxed": 8.0}, "range_in_decades": 2.2, "H's_rate_over_D's": 1.0}, "250 °C": {"prefactor_THz": 5.6, "log10_of_the_rate_per_second": {"r²SCAN": 10.0, "HSE06": 9.3, "DD-PBE0": 9.1, "HISS": 8.5, "HSE06, relaxed": 9.3}, "range_in_decades": 1.5, "H's_rate_over_D's": 1.0}, "400 °C": {"prefactor_THz": 5.3, "log10_of_the_rate_per_second": {"r²SCAN": 10.6, "HSE06": 10.1, "DD-PBE0": 9.9, "HISS": 9.4, "HSE06, relaxed": 10.0}, "range_in_decades": 1.2, "H's_rate_over_D's": 1.0}}}, {"hop": "the proton moves to another O", "saddles_on_the_way": 1, "H_moves_Å": [2.29], "film's_change": {"furthest_move": "Ga by 0.77 Å", "move_over_0.5_Å": "1 Ga and 1 O", "bonds_broken": "1 Ga–O", "bonds_made": "1 Ga–O"}, "saddle": {"its_unstable_mode_moves_most": "H", "hydrogen": [{"nearest_O_Å": 1.224, "next_O_Å": 1.23, "between_those_O_Å": 2.45, "nearest_O's_metals": "Ga at 1.90 Å (4 O), In at 2.03 Å (4 O)", "Bader_charge_e": 0.61}], "atoms_within_3.5_Å_of_the_moving_H_xyz": "H 0.00 0.00 0.00; O 0.69 -0.83 -0.58; O -0.72 0.87 0.50; Ga 0.35 2.22 -0.86; O -0.30 1.07 -2.16; In 0.02 -2.51 0.34; Ga 0.61 -0.50 -2.45; In -2.71 0.05 0.28; O 2.00 1.92 -0.18; O -1.86 -1.91 0.92; Zn -0.50 1.65 2.34; Zn 2.53 0.96 1.41; O 1.35 1.08 3.00", "imaginary_wavenumber_cm⁻¹": 842}, "end": {"hydrogen_is": "a hydroxyl", "hydrogen": [{"nearest_O_Å": 0.996, "next_O_Å": 1.77, "between_those_O_Å": 2.76, "nearest_O's_metals": "Zn at 2.01 Å (4 O), In at 2.14 Å (5 O)", "Bader_charge_e": 0.61}]}, "end_over_the_start_eV": {"r²SCAN": 0.4, "HSE06": 0.39, "DD-PBE0": 0.4, "HISS": 0.44, "HSE06, relaxed": 0.4}, "barrier_eV": {"r²SCAN": 0.56, "HSE06": 0.58, "DD-PBE0": 0.61, "HISS": 0.7, "HSE06, relaxed": 0.6}, "barrier's_range_across_methods": {"eV": 0.14, "percent_of_their_mean": 23}, "zero-point_change_eV": -0.13, "rates": {"100 °C": {"prefactor_THz": 130.0, "log10_of_the_rate_per_second": {"r²SCAN": 6.5, "HSE06": 6.2, "DD-PBE0": 5.8, "HISS": 4.6, "HSE06, relaxed": 6.1}, "range_in_decades": 1.9, "H's_rate_over_D's": 3.2}, "250 °C": {"prefactor_THz": 42.0, "log10_of_the_rate_per_second": {"r²SCAN": 8.2, "HSE06": 8.0, "DD-PBE0": 7.7, "HISS": 6.9, "HSE06, relaxed": 7.9}, "range_in_decades": 1.3, "H's_rate_over_D's": 2.5}, "400 °C": {"prefactor_THz": 23.0, "log10_of_the_rate_per_second": {"r²SCAN": 9.2, "HSE06": 9.0, "DD-PBE0": 8.8, "HISS": 8.1, "HSE06, relaxed": 8.9}, "range_in_decades": 1.0, "H's_rate_over_D's": 2.1}}}, {"hop": "the proton moves to another O", "saddles_on_the_way": 2, "at_the_highest": "H turns on its O", "H_moves_Å": [2.31], "film's_change": {"furthest_move": "Zn by 0.80 Å", "move_over_0.5_Å": "2 Zn and 5 O", "bonds_broken": "1 In–O and 2 Zn–O", "bonds_made": "3 Zn–O"}, "saddle": {"its_unstable_mode_moves_most": "H", "hydrogen": [{"nearest_O_Å": 0.968, "next_O_Å": 2.43, "between_those_O_Å": 2.85, "nearest_O's_metals": "In at 2.10 Å (4 O), Zn at 2.12 Å (4 O)", "Bader_charge_e": 0.51}], "atoms_within_3.5_Å_of_the_moving_H_xyz": "H 0.00 0.00 0.00; O 0.78 -0.20 0.54; Ga 0.28 1.38 -1.72; In -0.51 -1.00 1.99; Zn 1.91 -1.00 -1.06; O -1.49 -1.90 0.27; O -0.80 0.08 -2.38; O -0.55 2.47 -0.53; O 1.92 0.71 -1.96; In -2.42 -0.92 -1.49; O 1.12 -2.60 -1.76; Ga -0.24 3.19 1.13; O -1.28 2.19 2.30; O -2.40 -0.44 2.43", "imaginary_wavenumber_cm⁻¹": 332}, "end": {"hydrogen_is": "a hydroxyl", "hydrogen": [{"nearest_O_Å": 1.023, "next_O_Å": 1.62, "between_those_O_Å": 2.63, "nearest_O's_metals": "Ga at 1.92 Å (4 O), Zn at 2.06 Å (4 O), Zn at 2.16 Å (4 O)", "Bader_charge_e": 0.64}]}, "end_over_the_start_eV": {"r²SCAN": 0.35, "HSE06": 0.32, "DD-PBE0": 0.34, "HISS": 0.37, "HSE06, relaxed": 0.31}, "barrier_eV": {"r²SCAN": 1.01, "HSE06": 1.03, "DD-PBE0": 1.04, "HISS": 1.15, "HSE06, relaxed": 1.03}, "barrier's_range_across_methods": {"eV": 0.14, "percent_of_their_mean": 13}, "zero-point_change_eV": -0.04, "rates": {"100 °C": {"prefactor_THz": 16.0, "log10_of_the_rate_per_second": {"r²SCAN": -0.5, "HSE06": -0.7, "DD-PBE0": -0.8, "HISS": -2.3, "HSE06, relaxed": -0.7}, "range_in_decades": 1.9, "H's_rate_over_D's": 1.3}, "250 °C": {"prefactor_THz": 14.0, "log10_of_the_rate_per_second": {"r²SCAN": 3.4, "HSE06": 3.2, "DD-PBE0": 3.2, "HISS": 2.1, "HSE06, relaxed": 3.2}, "range_in_decades": 1.3, "H's_rate_over_D's": 1.2}, "400 °C": {"prefactor_THz": 14.0, "log10_of_the_rate_per_second": {"r²SCAN": 5.6, "HSE06": 5.4, "DD-PBE0": 5.4, "HISS": 4.5, "HSE06, relaxed": 5.4}, "range_in_decades": 1.0, "H's_rate_over_D's": 1.2}}}, {"hop": "the proton moves to another O", "saddles_on_the_way": 1, "H_moves_Å": [2.05], "film's_change": {"furthest_move": "Zn by 0.86 Å", "move_over_0.5_Å": "2 Zn and 2 O", "bonds_broken": "1 Zn–O", "bonds_made": "1 Ga–O and 2 Zn–O"}, "saddle": {"its_unstable_mode_moves_most": "H", "hydrogen": [{"nearest_O_Å": 1.225, "next_O_Å": 1.24, "between_those_O_Å": 2.25, "nearest_O's_metals": "Ga at 1.87 Å (5 O), Zn at 1.88 Å (4 O), Zn at 2.07 Å (4 O)", "Bader_charge_e": 0.6}], "atoms_within_3.5_Å_of_the_moving_H_xyz": "H 0.00 0.00 0.00; O 0.24 0.20 -1.18; O -0.90 -0.65 0.56; Ga -1.60 0.51 -1.10; Zn 0.17 -1.84 -0.83; Zn 1.34 1.59 -1.81; O 2.35 1.65 -0.10; O 2.04 -2.01 -0.48; Zn 3.03 -0.25 0.19; O -2.45 1.82 -0.17; O -0.18 2.46 1.82; In -2.10 -1.50 1.97; O -2.43 -0.72 -2.11", "imaginary_wavenumber_cm⁻¹": 1302}, "end": {"hydrogen_is": "a hydroxyl", "hydrogen": [{"nearest_O_Å": 0.982, "next_O_Å": 1.93, "between_those_O_Å": 2.63, "nearest_O's_metals": "Ga at 1.90 Å (4 O), Zn at 1.92 Å (4 O), Zn at 2.26 Å (4 O)", "Bader_charge_e": 0.59}]}, "end_over_the_start_eV": {"r²SCAN": 0.5, "HSE06": 0.49, "DD-PBE0": 0.48, "HISS": 0.53, "HSE06, relaxed": 0.48}, "barrier_eV": {"r²SCAN": 1.29, "HSE06": 1.32, "DD-PBE0": 1.34, "HISS": 1.48, "HSE06, relaxed": 1.27}, "barrier's_range_across_methods": {"eV": 0.21, "percent_of_their_mean": 16}, "zero-point_change_eV": -0.14, "rates": {"100 °C": {"prefactor_THz": 3800.0, "log10_of_the_rate_per_second": {"r²SCAN": -1.9, "HSE06": -2.2, "DD-PBE0": -2.5, "HISS": -4.4, "HSE06, relaxed": -1.5}, "range_in_decades": 2.9, "H's_rate_over_D's": 7.5}, "250 °C": {"prefactor_THz": 620.0, "log10_of_the_rate_per_second": {"r²SCAN": 2.3, "HSE06": 2.1, "DD-PBE0": 1.9, "HISS": 0.5, "HSE06, relaxed": 2.6}, "range_in_decades": 2.1, "H's_rate_over_D's": 3.5}, "400 °C": {"prefactor_THz": 280.0, "log10_of_the_rate_per_second": {"r²SCAN": 4.8, "HSE06": 4.6, "DD-PBE0": 4.4, "HISS": 3.4, "HSE06, relaxed": 5.0}, "range_in_decades": 1.6, "H's_rate_over_D's": 2.6}}}]}, {"charge": "−1", "start": {"hydrogen_is": "H on metal", "hydrogen": [{"nearest_O_Å": 2.744, "its_metals": "Zn at 1.65 Å (3 O), In at 1.85 Å (4 O)", "Bader_charge_e": -0.43}]}, "search": "22 relaxations at neighbouring places, 19 NEBs and 25 saddles", "ionising": "It can give electrons to the conduction band, as it becomes a hydroxyl. In r²SCAN the lowest such way found has its top 1.89 eV over the start. That is only an upper bound, and has no rate, since the band lies well over its true edge at this k-point.", "hops": [{"hop": "H moves among the metals", "saddles_on_the_way": 2, "at_the_highest": "a rearrangement on the way", "H_moves_Å": [2.0], "film's_change": {"furthest_move": "O by 1.88 Å", "move_over_0.5_Å": "5 O, 2 Zn and 1 Ga", "bonds_broken": "1 In–O, 1 Ga–O and 3 Zn–O", "bonds_made": "1 In–O and 2 Zn–O"}, "saddle": {"its_unstable_mode_moves_most": "H", "hydrogen": [{"nearest_O_Å": 2.711, "its_metals": "Zn at 1.58 Å (3 O)", "Bader_charge_e": -0.42}], "atoms_within_3.5_Å_of_the_moving_H_xyz": "H 0.00 0.00 0.00; Zn -0.21 1.52 0.39; Ga 1.88 -1.19 0.53; O 1.88 0.04 1.95; O 0.52 -2.19 1.63; O 1.15 -2.59 -0.66; O -1.42 -0.68 -2.55; O 2.84 -0.39 -0.88; O -0.81 2.71 -1.08; O -1.41 1.98 1.92; In -2.65 -1.42 -1.15; O 1.52 2.89 0.33; Ga -0.22 -3.31 0.38; Zn 2.67 1.62 1.33", "imaginary_wavenumber_cm⁻¹": 31}, "end": {"hydrogen_is": "H on metal", "hydrogen": [{"nearest_O_Å": 2.641, "its_metals": "Zn at 1.67 Å (3 O), Ga at 1.71 Å (4 O)", "Bader_charge_e": -0.45}]}, "end_over_the_start_eV": {"r²SCAN": 0.72, "HSE06": 0.72, "DD-PBE0": 0.72, "HISS": 0.71, "HSE06, relaxed": 0.72}, "barrier_eV": {"r²SCAN": 0.95, "HSE06": 0.95, "DD-PBE0": 0.94, "HISS": 0.94}, "barrier's_range_across_methods": {"eV": 0.02, "percent_of_their_mean": 2}, "zero-point_change_eV": -0.01, "other_saddles_that_slow_it": [{"over_r²SCAN's_highest_eV": {"r²SCAN": -0.03, "HSE06": -0.01, "DD-PBE0": 0.01, "HISS": 0.05}, "imaginary_wavenumber_cm⁻¹": 122, "zero-point_change_eV": -0.05, "prefactor_THz": {"100 °C": 28.0, "250 °C": 22.0, "400 °C": 20.0}}], "rates": {"100 °C": {"prefactor_THz": 2.6, "log10_of_the_rate_per_second": {"r²SCAN": -0.5, "HSE06": -0.4, "DD-PBE0": -0.3, "HISS": -0.5}, "range_in_decades": 0.2, "H's_rate_over_D's": 1.2}, "250 °C": {"prefactor_THz": 2.5, "log10_of_the_rate_per_second": {"r²SCAN": 3.2, "HSE06": 3.2, "DD-PBE0": 3.3, "HISS": 3.2}, "range_in_decades": 0.1, "H's_rate_over_D's": 1.1}, "400 °C": {"prefactor_THz": 2.5, "log10_of_the_rate_per_second": {"r²SCAN": 5.2, "HSE06": 5.3, "DD-PBE0": 5.3, "HISS": 5.2}, "range_in_decades": 0.1, "H's_rate_over_D's": 1.1}}, "notes": ["At the saddle, a run in relaxed HSE06 failed.", "Its rates, and H's over D's (in r²SCAN), count the other saddle given too, while the barrier and the prefactor beside them are those of r²SCAN's highest alone. A height over it is from single points at both saddles, as the search left them, with spin tested only at a narrow gap."]}, {"hop": "from H on metal to a hydroxyl", "saddles_on_the_way": 1, "H_moves_Å": [2.12], "film's_change": {"furthest_move": "Ga by 0.51 Å", "move_over_0.5_Å": "1 Ga", "bonds_made": "1 Ga–O"}, "saddle": {"its_unstable_mode_moves_most": "H", "hydrogen": [{"nearest_O_Å": 1.397, "next_O_Å": 2.57, "between_those_O_Å": 2.9, "nearest_O's_metals": "Ga at 2.00 Å (5 O), Zn at 2.02 Å (4 O), In at 2.17 Å (5 O)", "its_metals": "Zn at 1.86 Å (3 O), In at 2.07 Å (4 O)", "Bader_charge_e": 0.0}], "atoms_within_3.5_Å_of_the_moving_H_xyz": "H 0.00 0.00 0.00; O -0.95 1.01 -0.18; Zn 1.80 0.18 0.44; In 0.15 -2.00 -0.53; Zn -0.69 1.81 1.66; Ga 0.11 2.08 -1.49; O -1.91 -1.72 0.10; O 1.76 1.77 -0.81; O 1.17 1.12 2.20; In -2.91 0.13 -0.50; O 1.23 -1.61 -2.28; O -0.28 0.97 -2.92; Zn -2.26 -1.16 2.21; O -0.44 -1.50 3.02", "imaginary_wavenumber_cm⁻¹": 1249}, "end": {"hydrogen_is": "a hydroxyl", "hydrogen": [{"nearest_O_Å": 0.989, "next_O_Å": 2.44, "between_those_O_Å": 2.9, "nearest_O's_metals": "Zn at 2.07 Å (4 O), In at 2.22 Å (5 O), Ga at 2.24 Å (5 O)", "Bader_charge_e": 0.5}], "trapped_electrons": {"of_the_highest_filled_level": "In with 4 O has 17% (and gains 0.57 e), Zn with 3 O has 16% (and gains 0.39 e)", "closest_of_those_metals": "In–Zn at 2.75 Å, against 4.45 in the perfect film"}}, "end_over_the_start_eV": {"r²SCAN": 0.55, "HSE06": 0.59, "DD-PBE0": 0.68, "HISS": 0.95, "HSE06, relaxed": 0.58}, "barrier_eV": {"r²SCAN": 1.12, "HSE06": 1.23, "DD-PBE0": 1.32, "HISS": 1.58, "HSE06, relaxed": 1.23}, "barrier's_range_across_methods": {"eV": 0.45, "percent_of_their_mean": 35}, "zero-point_change_eV": -0.11, "rates": {"100 °C": {"prefactor_THz": 880.0, "log10_of_the_rate_per_second": {"r²SCAN": -0.2, "HSE06": -1.7, "DD-PBE0": -2.9, "HISS": -6.3, "HSE06, relaxed": -1.6}, "range_in_decades": 6.1, "H's_rate_over_D's": 3.7}, "250 °C": {"prefactor_THz": 250.0, "log10_of_the_rate_per_second": {"r²SCAN": 3.6, "HSE06": 2.5, "DD-PBE0": 1.6, "HISS": -0.8, "HSE06, relaxed": 2.6}, "range_in_decades": 4.4, "H's_rate_over_D's": 2.2}, "400 °C": {"prefactor_THz": 150.0, "log10_of_the_rate_per_second": {"r²SCAN": 5.8, "HSE06": 5.0, "DD-PBE0": 4.3, "HISS": 2.4, "HSE06, relaxed": 5.0}, "range_in_decades": 3.4, "H's_rate_over_D's": 1.8}}, "notes": ["At the end, in r²SCAN, the highest filled level lies over the conduction edge or within 0.3 eV of it, so in a larger cell the band may take its electrons."]}]}], "note_on_the_runs": "A run of rough relaxations has up to four, with the time of all and the steps of the longest.", "run_times": ["rough r²SCAN relaxations of a search, in our DFT code, 10 runs (169 atoms): 110 to 524 s each on 8 vCPUs (AMD EPYC).", "rough r²SCAN bands, with their saddles and descents, in our DFT code, 46 runs (169 atoms): 142 to 1,763 s each on 8 vCPUs (AMD EPYC).", "a rough r²SCAN saddle and its descents, in our DFT code (169 atoms): 467 s on 4 vCPUs (AMD EPYC 9755).", "r²SCAN saddle search and single point, in our DFT code, 7 runs (169 atoms): 255 to 468 s each on 8 vCPUs (AMD EPYC, AMD EPYC 9755, Intel Xeon).", "single points in HSE06, DD-PBE0, HISS, with the search for lower states, in our DFT code, 2 runs (169 atoms): 40 s each on one H100.", "HSE06 saddle search and single point, in our DFT code (169 atoms): 32 s on one H100.", "r²SCAN relaxation and single point, in our DFT code, 6 runs (169 atoms): 241 to 339 s each on 8 vCPUs (AMD EPYC, AMD EPYC 9755, Intel Xeon).", "HSE06 relaxation and single point, in our DFT code (169 atoms): 23 s on one H100.", "the whole cell's rough r²SCAN force constants, by finite differences, in our DFT code, 7 runs (169 atoms): 161 to 231 s each on one H200.", "the whole cell's rough r²SCAN force constants, by finite differences, in our DFT code, 2 runs (169 atoms): 181 to 203 s each on one H100.", "single points in HSE06, DD-PBE0, HISS, with the search for lower states, in our DFT code, 10 runs (169 atoms): 39 to 71 s each on one H200.", "HSE06 saddle search and single point, in our DFT code, 4 runs (169 atoms): 30 to 83 s each on one H200.", "HSE06 relaxation and single point, in our DFT code, 5 runs (169 atoms): 21 to 26 s each on one H200.", "single points in r²SCAN, HSE06, DD-PBE0, HISS, with the search for lower states, in our DFT code, 2 runs (169 atoms): 42 to 56 s each on one H100."]}